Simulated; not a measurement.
{"formula": "C8H10Cl2N6Zn", "space_group": "C2/c", "property": "orbital make-up of the electronic states", "method": {"name": "r²SCAN+rVV10, with Löwdin's projections of the states", "program": "our DFT code", "known_error": "In our tests on 61 crystals, our DFT code and VASP agreed within 0.05 eV on a centre and 1 point on a share nine times in ten, but another choice of orbitals often changes a share by 10 to 60% of itself, and typically moves a centre by 0.1 eV, or by 0.3 for an early metal's d and 0.7 for a metal's p."}, "notes": ["Our DFT code projects the states on free atoms' orbitals, made orthogonal by Löwdin's method, and our own script averages over energy, so counts and shares are approximate.", "A shell's centre is the mean energy of the middle 80% of its filled states, over all its element's atoms, and its marks are the means around their 10% and 90% points. Its count includes its share of the bonds, so a formally empty shell has one too.", "What a shell has below the lowest energy that is counted, as in the 2s bands of N, O and F, is left out, so its count can be short.", "In our tests against measurement (in arXiv:1505.05245 and arXiv:2007.11150), r²SCAN put the d states of Zn and Cd 1.6 to 3.2 eV too high.", "Energies are from the valence-band top, and states are counted down to −12 eV, or −17 for Zn 3d. A shell may have gaps between its marks, so its centre is a mean and needn't be a level. Weight in a distant band can pull a mark far out, and the centre too.", "The shares of the highest filled and the lowest empty state are means over any states that are degenerate with them. Those within 0.3 eV can differ, since a flatter band nearby can outweigh that state.", "The rest of the states lies in shells that aren't named, such as most elements' outer s, or in no orbital, as between the atoms. Most metals' empty p shells aren't projected on, so their neighbours' counts and shares take in part of that weight.", "The remaining notes are on the crystal's structure and ground state.", "In a crystal of molecules, the gap in r²SCAN+rVV10 was typically 35 to 45% narrower than by G₀W₀ in our tests."], "structure": {"cell": {"a": 17.045, "b": 6.163, "c": 11.306, "beta": 98.39}, "sites": [["Zn", "4e", 0, 0.045, 0.25], ["C", "8f", 0.0798, 0.4261, 0.3738], ["C", "8f", 0.1453, 0.444, 0.9236], ["C", "8f", 0.1656, 0.1803, 0.3084], ["C", "8f", 0.2285, 0.3085, 0.3563], ["N", "8f", 0.091, 0.2429, 0.3179], ["N", "8f", 0.1347, 0.2619, 0.9841], ["N", "8f", 0.2197, 0.495, 0.4128], ["H", "8f", 0.0196, 0.4755, 0.3805], ["H", "8f", 0.0796, 0.2019, 0.9849], ["H", "8f", 0.1826, 0.1697, 0.0178], ["H", "8f", 0.1728, 0.0299, 0.2625], ["H", "8f", 0.2111, 0.2412, 0.6501], ["Cl", "8f", 0.0562, 0.1589, 0.6211]], "relaxed_in": "r²SCAN+rVV10", "starting_structure": "a measured one from the Crystallography Open Database"}, "values": {"filled_shells": {"Zn 3d": {"electrons_per_atom": 10.0, "centre_eV": -5.87, "lower_mark_eV": -6.4, "upper_mark_eV": -4.2}, "C 2p": {"electrons_per_atom": 2.5, "centre_eV": -5.75, "lower_mark_eV": -9.5, "upper_mark_eV": -1.2}, "N 2p": {"electrons_per_atom": 3.7, "centre_eV": -5.11, "lower_mark_eV": -9.7, "upper_mark_eV": -1.0}, "H 1s": {"electrons_per_atom": 0.6, "centre_eV": -6.87, "lower_mark_eV": -9.7, "upper_mark_eV": -4.2}, "Cl 3p": {"electrons_per_atom": 5.7, "centre_eV": -2.14, "lower_mark_eV": -4.1, "upper_mark_eV": -1.5}}, "shares_within_0.3_eV_of_the_valence_band_top_percent": {"N 2p": 50, "C 2p": 47, "Cl 3p": 2, "the rest": 1}, "shares_within_0.3_eV_of_the_conduction_band_bottom_percent": {"N 2p": 49, "C 2p": 45, "the rest": 5}, "shares_of_the_highest_filled_state_percent": {"N 2p": 49, "C 2p": 48, "Cl 3p": 2, "the rest": 1}, "shares_of_the_lowest_empty_state_percent": {"N 2p": 48, "C 2p": 44, "Cl 3p": 1, "the rest": 6}}, "ground_state": {"method": "r²SCAN+rVV10", "program": "our DFT code", "energy_above_hull_meV_per_atom": 177, "magnetic_order": "none"}, "notes_on_the_results": {"notes": ["The remaining notes are on the crystal's structure and ground state.", "Its volume ends 6% smaller than in the measured structure from which it began. The calculation leaves out thermal and zero-point expansion."]}, "run_times": {"this_property": ["Our DFT code, r²SCAN+rVV10 single point with density of states (54 atoms, 75 k-points, 500-point k-mesh for the density of states): 2.5 min on 16 vCPUs (Intel Xeon)."]}}